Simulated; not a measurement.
{"formula": "ErNi4Cd", "space_group": "F-43m", "property": "Bader charges", "method": {"name": "r²SCAN, with Bader's analysis of the density", "program": "our DFT code", "known_error": "In our tests on ten compounds of lanthanides with 4f in the core, our DFT code's charge on the lanthanide was 0.03 to 0.08 e higher than VASP's, and no other element's differed by more."}, "notes": ["A Bader charge is not an oxidation state: in a salt it's usually smaller, and in an alloy it also counts how the atoms share the space.", "Our own script averages the atoms' charges, and gives any maximum of the density on a bond between two like atoms of a non-metal or metalloid to those atoms.", "Electrons between the atoms, as in an electride, count as an atom's unless the density has a maximum there.", "The remaining notes are on the crystal's structure and ground state.", "Er is calculated as trivalent, with its 4f electrons held in the core, so their moment and levels are left out. Its PAW file is pslibrary's, regenerated with an added f projector that was set by agreement with VASP."], "caution": "The crystal's structure or ground state is in some doubt; see the notes after the results.", "values": {"mean_charges_e": {"Er": 1.53, "Ni": -0.4, "Cd": 0.09}, "mean_basin_volumes_Å3": {"Er": 13.9, "Ni": 13.1, "Cd": 16.7}}, "structure": {"cell": {"a": 6.927}, "sites": [["Er", "4a", 0, 0, 0], ["Ni", "16e", 0.624, 0.624, 0.624], ["Cd", "4c", 0.25, 0.25, 0.25]], "relaxed_in": "r²SCAN", "starting_structure": "a calculated one from the Materials Project"}, "ground_state": {"method": "r²SCAN", "program": "our DFT code", "energy_above_hull_meV_per_atom": 0, "magnetic_order_without_4f_moments": "none", "kind_of_order_is_decided_in_this_method": false}, "notes_on_the_results": {"notes": ["The remaining notes are on the crystal's structure and ground state.", "A rougher run with a net moment of 1 μB held in the primitive cell lay 6.0 meV per atom lower, so a state with moments probably lies lower."]}, "run_times": {"this_property": ["Our DFT code, r²SCAN single point with Bader charges (6 atoms, 10×10×10 k-mesh, spin-polarised): 4.4 min on 4 vCPUs (AMD EPYC)."]}}